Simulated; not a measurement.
{"formula": "Bi2TeSeI2", "space_group": "Pm", "property": "electric field gradients and quadrupole couplings", "method": {"name": "r²SCAN+rVV10", "program": "dft", "known_error": "In our tests on 74 crystals, 83 quadrupole couplings of various elements lay typically 10% from the measured ones, and within 25% four times in five, though small ones can be far off."}, "notes": ["The gradients are for atoms at rest. Vzz is the tensor's principal value of largest size. A coupling is the size of eQVzz/h, for the isotope's tabulated quadrupole moment Q (Stone, IAEA, INDC(NDS)-0833, 2021, and for Bi arXiv:2503.19488). A site's number counts its element's sites in the structure's order. The gradients are calculated with harder PAW data than usual, which can change the gradients at elements other than Bi by about a tenth.", "Spin–orbit coupling is left out, which can move the gradients at and beside Bi, Te and I. In our tests it moved some heavy elements' by next to nothing, and Bi's in Bi₂Se₃ by over half.", "The remaining notes are on the crystal's structure and ground state.", "Without spin–orbit coupling, the gap in r²SCAN+rVV10 of a compound of Pb, Bi or Po can be far wider than the real one, as it is in PbTe and Bi₂Te₃.", "With spin–orbit coupling a gap in r²SCAN+rVV10 is usually too narrow, so it needn't be nearer the real one than the gap without."], "caution": "Some of these results are doubtful; see the notes after them.", "structure": {"cell": {"a": 6.876, "b": 4.287, "c": 7.598, "beta": 90.78}, "sites": [["Bi", "1a", 0, 0, 0], ["Bi", "1b", 0.0327, 0.5, 0.4473], ["Te", "1a", 0.2937, 0, 0.2986], ["Se", "1b", 0.7816, 0.5, 0.1493], ["I", "1a", 0.7398, 0, 0.6328], ["I", "1b", 0.2891, 0.5, 0.8162]], "relaxed_in": "r²SCAN+rVV10", "starting_structure": "a calculated one from the Open Quantum Materials Database"}, "values": {"sites": {"Bi1": {"Vzz_1e21_V_per_m2": -16.4, "asymmetry": 0.25, "Vzz_axis": "towards a neighbouring Te", "isotope": "209Bi", "quadrupole_coupling_size_MHz": 167, "highest_NQR_line_MHz": 27.7}, "Bi2": {"Vzz_1e21_V_per_m2": 12.4, "asymmetry": 0.41, "Vzz_axis": "towards a neighbouring Se", "isotope": "209Bi", "quadrupole_coupling_size_MHz": 127, "highest_NQR_line_MHz": 20.8}, "Te": {"Vzz_1e21_V_per_m2": -8.89, "asymmetry": 0.45}, "Se": {"Vzz_1e21_V_per_m2": -5.42, "asymmetry": 0.73}, "I1": {"Vzz_1e21_V_per_m2": -7.93, "asymmetry": 0.97, "isotope": "127I", "quadrupole_coupling_size_MHz": 132, "highest_NQR_line_MHz": 35.1}, "I2": {"Vzz_1e21_V_per_m2": 7.96, "asymmetry": 0.39, "isotope": "127I", "quadrupole_coupling_size_MHz": 132, "highest_NQR_line_MHz": 38.6}}}, "ground_state": {"method": "r²SCAN+rVV10", "program": "dft", "energy_above_hull_meV_per_atom": 12, "magnetic_order": "none"}, "notes_on_the_results": {"notes": ["By Löwdin's projections, Bi1's p orbital along the axis of Vzz holds 0.84 electrons, and the two across it 0.77 each on average; Bi2's p orbital along the axis of Vzz holds 0.77 electrons, and the two across it 0.84 each on average. These counts move charge from anions to cations, so they compare only between sites with like neighbours, and to about 0.03 electron. In our tests an imbalance of under 0.2 electron followed the gradient poorly.", "Where the asymmetry is near 1, Vzz's sign and axis say little."]}, "run_times": {"this_property": ["r²SCAN+rVV10 single point with electric field gradients (6 atoms, 168 k-points, 800 eV cutoff): 2.2 min on 4 vCPUs (Intel Xeon).", "r²SCAN+rVV10 single point (6 atoms, 168 k-points): 84 s on 4 vCPUs (Intel Xeon).", "Together these used 15 vCPU-minutes."]}}